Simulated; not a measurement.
{"material": "amorphous Si₀.₆La₀.₄O₁.₃₁N₀.₃₃ on Si", "family": "amorphous insulators on silicon, germanium and other cubic channels", "design": {"channel": "Si", "host": "Si", "guest": "La", "share": 0.4, "nitrogen": 0.2}, "what": "one periodic stack of amorphous Si₀.₆La₀.₄O₁.₃₁N₀.₃₃ and Si(001), with two interfaces", "formula": "La18N18O70Si115", "method": "A stack is periodic, with two abrupt interfaces on Si(001), and has no native oxide, interlayer, hydrogen or fixed charge. The insulator has just enough extra anions to take the electrons of the faces' cut bonds. The insulator was melted and quenched between the faces by the learned potential PET-MAD, with every mass set to 25 u, under restraints that keep the channel whole, its back bonds free of anions, the anions apart and the film unpolarised. Then r²SCAN relaxed it for up to about eight steps at one k-point, with the channel's inner planes held, and lined up the two sides by the potentials at their atoms. The insulator's edges are medians over 6 cells of the glass alone, which PET-MAD quenched and r²SCAN relaxed. They are from PBE0 with 1/ε∞ of exact exchange, in one snapshot of PET-MAD's zero-point and 300 K vibrations. The channel's edges are HSE06's at r²SCAN's lattice, with the valence edge raised as spin–orbit coupling raises r²SCAN's. The code is our DFT code, but for the channel's lattice and spin–orbit shift and the glass's ε∞, which are VASP's.", "check_against_measurements": {"summary": "This method failed its check, against internal photoemission from one group on 12 channels and photoemission from seven groups on silicon. Between channels, a change in the insulator's conduction edge over the channel's valence edge was 0.68 eV off (root mean square), where 0.5 was allowed and predicting no change gives 0.70. A change of insulator was 0.69 eV off for electrons, against 0.64, and 0.87 for holes, against 0.92. Without silica, both were about twice as far off as predicting no change. Against internal photoemission, the conduction edges of insulators other than silica lay 0.5 eV too low on silicon, on average, and 0.5 eV too high on germanium. Barriers for holes were 0.7 eV too high on average, and Al₂O₃'s and HfO₂'s on silicon 0.9 to 2.3 eV too high. Nine of the alloy channels weren't compared, SiGe among them. The channel's gap, which the barrier for electrons subtracts, is unchecked, as are the density, the permittivity and the bonds.", "properties": {}}, "caveats": ["The potential feels no long-range field, and it sets where the ions near the interface end up, and so the interface's dipole. Melting eight pairs again in r²SCAN moved their mean barriers by up to 0.7 eV, and the standard errors leave that out.", "A stack has a gap if r²SCAN gives it over 0.3 eV at its one k-point. The others are averaged in, and the mean is unsound if they are the majority.", "By our own rule, a cell is partly crystallised if its cations' strongest Bragg peak is over half a perfect crystal's. Glassy ones have 0.15 to 0.4 of it, and some lie between.", "The hybrid's gaps of these glasses can miss those of real films by about 2 eV either way. Silica's is 9.9 eV against a measured 8.9 (Afanas'ev and Stesmans, 2000)."], "against_photoemission": "This very pair wasn't compared. In the check's Si₀.₅₇Hf₀.₄₃O₁.₂₆N₀.₄₉ on Si, the insulator's conduction edge over the channel's valence edge is 0.38 eV above one group's measured value, and the barrier for holes is 0.60 eV above one group's measured value. Nitrogen moves the valence edge, and this design may miss by another amount.", "this_stack": {"electron_barrier_ev": 2.494, "hole_barrier_ev": 2.302, "r2scan_gap_at_one_k_point_ev": 0.215}, "mean_of_all_stacks": {"electron_barrier_ev": 2.025, "hole_barrier_ev": 2.772, "percent_with_a_gap": 70.0}, "partly_crystallised": false, "strongest_bragg_peak_of_the_cations": 0.182, "mean_atom_of_the_channel_faces": {"bonds_to_insulator_anions": 1.875, "bonds_to_insulator_cations": 0.062, "bonds_along_the_face": 0.125, "share_with_under_four_bonds": 0.0}, "largest_force_left_ev_angstrom": 0.109, "quench_ps": 13.8, "structure_from_learned_potential": {"lattice_angstrom": [[10.88, 0.0, 0.0], [0.0, 10.88, 0.0], [0.0, 0.0, 31.625]], "sites_fractional": [["Si", 0.0045, 0.0024, 0.4347], ["Si", 0.2926, 0.2958, 0.4334], ["Si", 0.9739, 0.4653, 0.4244], ["Si", 0.2753, 0.7658, 0.4361], ["Si", 0.4774, 0.981, 0.4299], ["Si", 0.8145, 0.3042, 0.4258], ["Si", 0.4993, 0.5033, 0.4192], ["Si", 0.6938, 0.7033, 0.4369], ["Si", 0.1326, 0.371, 0.3861], ["Si", 0.3744, 0.1311, 0.3894], ["Si", 0.127, 0.8721, 0.3914], ["Si", 0.3711, 0.6358, 0.3834], ["Si", 0.6384, 0.3731, 0.3856], ["Si", 0.8841, 0.1273, 0.3885], ["Si", 0.622, 0.8671, 0.3902], ["Si", 0.862, 0.6235, 0.3906], ["Si", 0.0046, 0.2481, 0.3433], ["Si", 0.248, 0.0012, 0.3464], ["Si", 0.997, 0.7497, 0.3476], ["Si", 0.249, 0.5027, 0.3433], ["Si", 0.5039, 0.248, 0.3448], ["Si", 0.7506, 0.9994, 0.3473], ["Si", 0.5019, 0.7542, 0.3426], ["Si", 0.7521, 0.5031, 0.3425], ["Si", 0.125, 0.125, 0.301], ["Si", 0.375, 0.375, 0.301], ["Si", 0.125, 0.625, 0.301], ["Si", 0.375, 0.875, 0.301], ["Si", 0.625, 0.125, 0.301], ["Si", 0.875, 0.375, 0.301], ["Si", 0.625, 0.625, 0.301], ["Si", 0.875, 0.875, 0.301], ["Si", 0.0, 0.0, 0.258], ["Si", 0.25, 0.25, 0.258], ["Si", 0.0, 0.5, 0.258], ["Si", 0.25, 0.75, 0.258], ["Si", 0.5, 0.0, 0.258], ["Si", 0.75, 0.25, 0.258], ["Si", 0.5, 0.5, 0.258], ["Si", 0.75, 0.75, 0.258], ["Si", 0.125, 0.375, 0.215], ["Si", 0.375, 0.125, 0.215], ["Si", 0.125, 0.875, 0.215], ["Si", 0.375, 0.625, 0.215], ["Si", 0.625, 0.375, 0.215], ["Si", 0.875, 0.125, 0.215], ["Si", 0.625, 0.875, 0.215], ["Si", 0.875, 0.625, 0.215], ["Si", 0.0, 0.25, 0.172], ["Si", 0.25, 0.0, 0.172], ["Si", 0.0, 0.75, 0.172], ["Si", 0.25, 0.5, 0.172], ["Si", 0.5, 0.25, 0.172], ["Si", 0.75, 0.0, 0.172], ["Si", 0.5, 0.75, 0.172], ["Si", 0.75, 0.5, 0.172], ["Si", 0.125, 0.125, 0.129], ["Si", 0.375, 0.375, 0.129], ["Si", 0.125, 0.625, 0.129], ["Si", 0.375, 0.875, 0.129], ["Si", 0.625, 0.125, 0.129], ["Si", 0.875, 0.375, 0.129], ["Si", 0.625, 0.625, 0.129], ["Si", 0.875, 0.875, 0.129], ["Si", 0.0064, 0.9914, 0.0867], ["Si", 0.2551, 0.2476, 0.0854], ["Si", 0.9995, 0.5025, 0.0881], ["Si", 0.2467, 0.7537, 0.0832], ["Si", 0.4993, 0.9965, 0.081], ["Si", 0.751, 0.2432, 0.0874], ["Si", 0.5028, 0.4993, 0.0876], ["Si", 0.7456, 0.7478, 0.0832], ["Si", 0.1218, 0.3766, 0.0473], ["Si", 0.3738, 0.1264, 0.036], ["Si", 0.1232, 0.8792, 0.0359], ["Si", 0.3685, 0.6122, 0.045], ["Si", 0.6337, 0.3764, 0.0458], ["Si", 0.8704, 0.1064, 0.0471], ["Si", 0.6204, 0.8647, 0.0348], ["Si", 0.8782, 0.618, 0.0426], ["Si", 0.9959, 0.2421, 0.0116], ["Si", 0.2057, 0.0487, 0.9916], ["Si", 0.9749, 0.7567, 0.9966], ["Si", 0.2546, 0.4778, 0.0006], ["Si", 0.4817, 0.2966, 0.0012], ["Si", 0.7732, 0.9784, 0.9959], ["Si", 0.4826, 0.7208, 0.9965], ["Si", 0.7967, 0.4537, 0.0024], ["N", 0.2313, 0.6925, 0.4808], ["O", 0.9393, 0.6417, 0.8365], ["Si", 0.536, 0.0627, 0.5207], ["Si", 0.7971, 0.6006, 0.644], ["O", 0.7609, 0.2454, 0.8461], ["O", 0.9662, 0.3399, 0.541], ["O", 0.4939, 0.0588, 0.6821], ["O", 0.4479, 0.8234, 0.707], ["Si", 0.336, 0.8855, 0.933], ["O", 0.6807, 0.6915, 0.6332], ["O", 0.1179, 0.1878, 0.883], ["O", 0.5117, 0.4873, 0.6641], ["La", 0.5758, 0.1873, 0.7986], ["O", 0.958, 0.8708, 0.8919], ["Si", 0.6173, 0.4022, 0.6367], ["O", 0.9015, 0.9183, 0.4586], ["N", 0.856, 0.8803, 0.5461], ["O", 0.4792, 0.9126, 0.9151], ["O", 0.6186, 0.2566, 0.6531], ["O", 0.9351, 0.3698, 0.8938], ["O", 0.3729, 0.8, 0.9735], ["O", 0.5435, 0.3526, 0.9544], ["O", 0.3788, 0.8755, 0.446], ["O", 0.0385, 0.9616, 0.6391], ["O", 0.034, 0.8412, 0.8046], ["Si", 0.5085, 0.4515, 0.8417], ["N", 0.592, 0.4909, 0.8856], ["Si", 0.2833, 0.669, 0.5331], ["O", 0.9864, 0.2899, 0.8194], ["O", 0.5941, 0.2385, 0.7297], ["O", 0.8641, 0.0316, 0.6907], ["La", 0.3987, 0.7118, 0.6471], ["O", 0.8895, 0.3351, 0.9873], ["N", 0.3991, 0.0572, 0.8513], ["O", 0.6603, 0.6073, 0.5398], ["O", 0.0627, 0.075, 0.7472], ["N", 0.5804, 0.5981, 0.4553], ["O", 0.7367, 0.484, 0.9551], ["Si", 0.8113, 0.0227, 0.5567], ["La", 0.1317, 0.6154, 0.8976], ["N", 0.9877, 0.7194, 0.5064], ["La", 0.493, 0.6851, 0.767], ["O", 0.4279, 0.6223, 0.5289], ["O", 0.6648, 0.0238, 0.5434], ["La", 0.2463, 0.4208, 0.7901], ["N", 0.4774, 0.0042, 0.7666], ["Si", 0.4211, 0.9714, 0.7174], ["N", 0.2607, 0.0182, 0.9423], ["Si", 0.0931, 0.6104, 0.4971], ["O", 0.2398, 0.9845, 0.7957], ["La", 0.2151, 0.1457, 0.6463], ["Si", 0.388, 0.9625, 0.8082], ["O", 0.5023, 0.1973, 0.5387], ["Si", 0.5783, 0.3236, 0.5481], ["O", 0.6355, 0.9683, 0.8558], ["La", 0.1218, 0.9772, 0.8629], ["O", 0.8486, 0.6364, 0.6919], ["O", 0.0867, 0.0773, 0.467], ["Si", 0.3568, 0.9168, 0.575], ["La", 0.0486, 0.4346, 0.6011], ["O", 0.5456, 0.4131, 0.5092], ["O", 0.3964, 0.4055, 0.4368], ["Si", 0.8458, 0.2716, 0.5249], ["O", 0.1923, 0.7116, 0.6808], ["Si", 0.5936, 0.4914, 0.9386], ["Si", 0.209, 0.0839, 0.7555], ["Si", 0.9238, 0.0589, 0.6451], ["O", 0.7976, 0.2834, 0.4769], ["La", 0.0441, 0.892, 0.7145], ["O", 0.2618, 0.8032, 0.8984], ["O", 0.4213, 0.5652, 0.8269], ["Si", 0.8786, 0.8188, 0.4968], ["La", 0.0417, 0.7755, 0.5798], ["O", 0.6619, 0.6963, 0.8136], ["La", 0.8193, 0.2602, 0.7048], ["O", 0.2551, 0.2188, 0.7696], ["O", 0.4388, 0.957, 0.5332], ["O", 0.742, 0.7668, 0.4808], ["O", 0.4195, 0.3307, 0.8428], ["O", 0.5334, 0.6186, 0.9583], ["O", 0.7561, 0.7575, 0.9025], ["La", 0.7999, 0.479, 0.8255], ["N", 0.9864, 0.6866, 0.9478], ["O", 0.8205, 0.0445, 0.6073], ["Si", 0.8736, 0.1844, 0.8172], ["O", 0.8588, 0.4582, 0.7514], ["O", 0.6033, 0.4229, 0.8029], ["La", 0.3294, 0.2322, 0.9014], ["O", 0.0965, 0.1578, 0.9839], ["N", 0.2672, 0.007, 0.7119], ["N", 0.3794, 0.2803, 0.6798], ["O", 0.4153, 0.817, 0.8182], ["O", 0.3474, 0.3598, 0.9904], ["O", 0.466, 0.8774, 0.6087], ["Si", 0.1951, 0.5654, 0.6931], ["La", 0.6509, 0.787, 0.5708], ["Si", 0.5227, 0.0256, 0.8826], ["O", 0.547, 0.1561, 0.9053], ["O", 0.7413, 0.0723, 0.958], ["N", 0.1576, 0.5793, 0.5472], ["O", 0.9765, 0.1999, 0.6471], ["La", 0.5462, 0.7273, 0.8748], ["O", 0.1771, 0.2789, 0.5926], ["La", 0.1461, 0.1778, 0.5286], ["O", 0.9817, 0.6755, 0.7537], ["Si", 0.3765, 0.4326, 0.6811], ["O", 0.9155, 0.628, 0.6124], ["N", 0.329, 0.5259, 0.7234], ["Si", 0.938, 0.5568, 0.7236], ["Si", 0.0386, 0.6928, 0.8017], ["O", 0.1647, 0.6215, 0.809], ["O", 0.92, 0.0577, 0.8368], ["O", 0.2671, 0.2569, 0.4809], ["N", 0.8665, 0.8642, 0.977], ["Si", 0.8827, 0.7925, 0.9278], ["O", 0.7232, 0.292, 0.5529], ["O", 0.1642, 0.4078, 0.8633], ["Si", 0.0485, 0.3133, 0.8679], ["N", 0.0518, 0.4908, 0.4679], ["O", 0.8044, 0.1772, 0.7724], ["O", 0.5443, 0.3933, 0.5914], ["La", 0.751, 0.245, 0.9209], ["O", 0.8873, 0.1263, 0.5313], ["Si", 0.5548, 0.5626, 0.5089], ["La", 0.8165, 0.8583, 0.8343], ["N", 0.7608, 0.4487, 0.6441], ["O", 0.2664, 0.4983, 0.6496], ["N", 0.2764, 0.7857, 0.5691], ["O", 0.5449, 0.0527, 0.4698], ["N", 0.0634, 0.4907, 0.702], ["O", 0.2682, 0.0329, 0.5853], ["Si", 0.5142, 0.2066, 0.6876], ["O", 0.2172, 0.5266, 0.9547]]}, "structure_after_r2scan": {"lattice_angstrom": [[10.88, 0.0, 0.0], [0.0, 10.88, 0.0], [0.0, 0.0, 31.625]], "sites_fractional": [["Si", 0.0072, 0.0004, 0.4349], ["Si", 0.2945, 0.2982, 0.4335], ["Si", 0.9727, 0.4653, 0.425], ["Si", 0.278, 0.7655, 0.4363], ["Si", 0.478, 0.9811, 0.4304], ["Si", 0.8149, 0.3058, 0.4252], ["Si", 0.5027, 0.5042, 0.4193], ["Si", 0.6973, 0.7047, 0.438], ["Si", 0.1358, 0.3731, 0.3856], ["Si", 0.3747, 0.131, 0.3889], ["Si", 0.1281, 0.8705, 0.3915], ["Si", 0.3734, 0.6371, 0.3837], ["Si", 0.6398, 0.3722, 0.3856], ["Si", 0.8849, 0.1272, 0.3895], ["Si", 0.6246, 0.8683, 0.3902], ["Si", 0.8637, 0.6257, 0.3897], ["Si", 0.0051, 0.2491, 0.3441], ["Si", 0.248, 0.0005, 0.3465], ["Si", 0.9983, 0.7503, 0.3474], ["Si", 0.251, 0.5043, 0.3436], ["Si", 0.5039, 0.2492, 0.3451], ["Si", 0.7525, 0.0005, 0.3475], ["Si", 0.5032, 0.7551, 0.3429], ["Si", 0.752, 0.5035, 0.3426], ["Si", 0.125, 0.125, 0.301], ["Si", 0.375, 0.375, 0.301], ["Si", 0.125, 0.625, 0.301], ["Si", 0.375, 0.875, 0.301], ["Si", 0.625, 0.125, 0.301], ["Si", 0.875, 0.375, 0.301], ["Si", 0.625, 0.625, 0.301], ["Si", 0.875, 0.875, 0.301], ["Si", 0.0, 0.0, 0.258], ["Si", 0.25, 0.25, 0.258], ["Si", 0.0, 0.5, 0.258], ["Si", 0.25, 0.75, 0.258], ["Si", 0.5, 0.0, 0.258], ["Si", 0.75, 0.25, 0.258], ["Si", 0.5, 0.5, 0.258], ["Si", 0.75, 0.75, 0.258], ["Si", 0.125, 0.375, 0.215], ["Si", 0.375, 0.125, 0.215], ["Si", 0.125, 0.875, 0.215], ["Si", 0.375, 0.625, 0.215], ["Si", 0.625, 0.375, 0.215], ["Si", 0.875, 0.125, 0.215], ["Si", 0.625, 0.875, 0.215], ["Si", 0.875, 0.625, 0.215], ["Si", 0.0, 0.25, 0.172], ["Si", 0.25, 0.0, 0.172], ["Si", 0.0, 0.75, 0.172], ["Si", 0.25, 0.5, 0.172], ["Si", 0.5, 0.25, 0.172], ["Si", 0.75, 0.0, 0.172], ["Si", 0.5, 0.75, 0.172], ["Si", 0.75, 0.5, 0.172], ["Si", 0.125, 0.125, 0.129], ["Si", 0.375, 0.375, 0.129], ["Si", 0.125, 0.625, 0.129], ["Si", 0.375, 0.875, 0.129], ["Si", 0.625, 0.125, 0.129], ["Si", 0.875, 0.375, 0.129], ["Si", 0.625, 0.625, 0.129], ["Si", 0.875, 0.875, 0.129], ["Si", 0.005, 0.9927, 0.0869], ["Si", 0.2539, 0.2507, 0.0856], ["Si", 0.9973, 0.5048, 0.0886], ["Si", 0.2454, 0.7557, 0.0835], ["Si", 0.4967, 0.9982, 0.0815], ["Si", 0.7496, 0.2449, 0.0879], ["Si", 0.5007, 0.5012, 0.0875], ["Si", 0.7444, 0.7494, 0.0834], ["Si", 0.1204, 0.3813, 0.0479], ["Si", 0.3722, 0.13, 0.0366], ["Si", 0.1223, 0.8821, 0.0359], ["Si", 0.3664, 0.6152, 0.0448], ["Si", 0.6331, 0.3785, 0.0463], ["Si", 0.8686, 0.1093, 0.0482], ["Si", 0.6185, 0.8688, 0.0357], ["Si", 0.8785, 0.622, 0.0428], ["Si", 0.9927, 0.2469, 0.0134], ["Si", 0.2021, 0.0554, 0.9931], ["Si", 0.9742, 0.7613, 0.9969], ["Si", 0.252, 0.4816, 0.0003], ["Si", 0.4788, 0.3034, 0.002], ["Si", 0.7708, 0.9831, 0.9972], ["Si", 0.4799, 0.7287, 0.9977], ["Si", 0.7937, 0.4584, 0.0032], ["N", 0.235, 0.6908, 0.4809], ["O", 0.9368, 0.6551, 0.8405], ["Si", 0.5371, 0.0622, 0.5212], ["Si", 0.802, 0.6024, 0.6433], ["O", 0.7446, 0.2758, 0.8451], ["O", 0.97, 0.3315, 0.5397], ["O", 0.4753, 0.0721, 0.6832], ["O", 0.4368, 0.8369, 0.7112], ["Si", 0.3328, 0.8965, 0.9346], ["O", 0.6938, 0.7009, 0.6312], ["O", 0.1239, 0.2036, 0.8807], ["O", 0.4978, 0.4991, 0.6605], ["La", 0.5579, 0.2104, 0.8001], ["O", 0.9507, 0.889, 0.8949], ["Si", 0.6083, 0.4108, 0.6364], ["O", 0.9037, 0.9184, 0.4594], ["N", 0.8578, 0.8813, 0.5479], ["O", 0.476, 0.9267, 0.9178], ["O", 0.6047, 0.2659, 0.6536], ["O", 0.9313, 0.3564, 0.8993], ["O", 0.3705, 0.8095, 0.9752], ["O", 0.5347, 0.3673, 0.9557], ["O", 0.3799, 0.8762, 0.4465], ["O", 0.0353, 0.9745, 0.6401], ["O", 0.0221, 0.8605, 0.8084], ["Si", 0.4917, 0.4714, 0.8449], ["N", 0.5877, 0.505, 0.8865], ["Si", 0.288, 0.6665, 0.5331], ["O", 0.9759, 0.3072, 0.8199], ["O", 0.5828, 0.2524, 0.7304], ["O", 0.8563, 0.0537, 0.6885], ["La", 0.3914, 0.7255, 0.6506], ["O", 0.8862, 0.3401, 0.9898], ["N", 0.394, 0.072, 0.8539], ["O", 0.6664, 0.6032, 0.5395], ["O", 0.0478, 0.0807, 0.7519], ["N", 0.5845, 0.5988, 0.4551], ["O", 0.7342, 0.4894, 0.956], ["Si", 0.8125, 0.0253, 0.5559], ["La", 0.1335, 0.6283, 0.8968], ["N", 0.9939, 0.7248, 0.5089], ["La", 0.4751, 0.6873, 0.7717], ["O", 0.434, 0.623, 0.5287], ["O", 0.6648, 0.0218, 0.5439], ["La", 0.2005, 0.4318, 0.7851], ["N", 0.462, 0.0295, 0.7682], ["Si", 0.4073, 0.9856, 0.7202], ["N", 0.2547, 0.0271, 0.9436], ["Si", 0.0954, 0.6131, 0.4978], ["O", 0.2311, 0.9993, 0.7991], ["La", 0.2195, 0.1484, 0.646], ["Si", 0.3806, 0.9798, 0.8103], ["O", 0.5043, 0.1969, 0.5391], ["Si", 0.581, 0.324, 0.5475], ["O", 0.6308, 0.9858, 0.8583], ["La", 0.1147, 0.9932, 0.8658], ["O", 0.8604, 0.6439, 0.6897], ["O", 0.0948, 0.0715, 0.4666], ["Si", 0.3564, 0.9154, 0.5748], ["La", 0.0541, 0.4316, 0.5982], ["O", 0.5489, 0.4116, 0.5079], ["O", 0.3972, 0.4083, 0.4363], ["Si", 0.8462, 0.2699, 0.5233], ["O", 0.1796, 0.7245, 0.6818], ["Si", 0.5915, 0.5021, 0.9393], ["Si", 0.1948, 0.0937, 0.7581], ["Si", 0.9253, 0.0781, 0.644], ["O", 0.7942, 0.2915, 0.4762], ["La", 0.0311, 0.9062, 0.7154], ["O", 0.2624, 0.8132, 0.8997], ["O", 0.4052, 0.5909, 0.8368], ["Si", 0.8825, 0.8207, 0.4982], ["La", 0.0453, 0.776, 0.5816], ["O", 0.6572, 0.7081, 0.8164], ["La", 0.8032, 0.2698, 0.7056], ["O", 0.2375, 0.2315, 0.7703], ["O", 0.4396, 0.9564, 0.5334], ["O", 0.7461, 0.7662, 0.4822], ["O", 0.4105, 0.3469, 0.8471], ["O", 0.5336, 0.6308, 0.9595], ["O", 0.7527, 0.7677, 0.9036], ["La", 0.7767, 0.5107, 0.8258], ["N", 0.9859, 0.6957, 0.9475], ["O", 0.8277, 0.0653, 0.6047], ["Si", 0.8583, 0.2065, 0.8188], ["O", 0.8413, 0.477, 0.7531], ["O", 0.5753, 0.4546, 0.802], ["La", 0.3274, 0.2461, 0.9048], ["O", 0.0924, 0.1629, 0.9854], ["N", 0.2516, 0.0162, 0.7146], ["N", 0.3672, 0.294, 0.6818], ["O", 0.4122, 0.8351, 0.8196], ["O", 0.3404, 0.3585, 0.9924], ["O", 0.4632, 0.8828, 0.6102], ["Si", 0.1886, 0.5813, 0.697], ["La", 0.6494, 0.7854, 0.5692], ["Si", 0.5167, 0.0398, 0.885], ["O", 0.54, 0.1679, 0.9093], ["O", 0.7386, 0.077, 0.9595], ["N", 0.1622, 0.5775, 0.5469], ["O", 0.9839, 0.2164, 0.6469], ["La", 0.5388, 0.7423, 0.8776], ["O", 0.186, 0.2774, 0.591], ["La", 0.1488, 0.1733, 0.5282], ["O", 0.9545, 0.6989, 0.7578], ["Si", 0.366, 0.4459, 0.6815], ["O", 0.9231, 0.6184, 0.6118], ["N", 0.3279, 0.5436, 0.7237], ["Si", 0.9301, 0.5731, 0.7283], ["Si", 0.0266, 0.7125, 0.8039], ["O", 0.1557, 0.6443, 0.8063], ["O", 0.9015, 0.0852, 0.8436], ["O", 0.268, 0.2606, 0.4808], ["N", 0.8632, 0.8671, 0.9792], ["Si", 0.8795, 0.8009, 0.929], ["O", 0.7261, 0.2919, 0.5527], ["O", 0.1447, 0.43, 0.8614], ["Si", 0.0415, 0.3237, 0.8682], ["N", 0.0381, 0.4984, 0.4697], ["O", 0.7935, 0.1887, 0.7736], ["O", 0.5438, 0.3968, 0.5899], ["La", 0.7495, 0.2492, 0.9204], ["O", 0.8829, 0.1229, 0.5259], ["Si", 0.5596, 0.5608, 0.5087], ["La", 0.8093, 0.8794, 0.8373], ["N", 0.7509, 0.4556, 0.647], ["O", 0.2466, 0.5072, 0.6525], ["N", 0.2805, 0.7813, 0.5699], ["O", 0.5453, 0.053, 0.4701], ["N", 0.0685, 0.508, 0.7184], ["O", 0.2623, 0.0273, 0.5843], ["Si", 0.5011, 0.2195, 0.6889], ["O", 0.2199, 0.527, 0.9535]]}, "definitions": "The barrier for holes is the channel's valence edge less the insulator's, and that for electrons is the insulator's conduction edge less the channel's. By our own rule, the glass's valence edge passes over one filled level for every 20 anions, which in oxides usually puts it 0.2 to 0.7 eV under the highest, and with nitrogen can put it further. Its conduction edge passes over up to as many empty levels that are spread over fewer than ten atoms.", "run_times": ["r²SCAN and HSE06 on the channel's crystal in our DFT code (8 atoms): 26 s on 16 vCPUs (Intel Xeon).", "melt, quench and vibrations of the glass with PET-MAD, 6 runs (106 atoms): 914 to 2,128 s each on 4 vCPUs (AMD EPYC, Intel Xeon).", "r²SCAN relaxation of the glass in our DFT code, 6 runs (106 atoms): 327 to 614 s each on 16 vCPUs (AMD EPYC, Intel Xeon).", "levels of the glass in our DFT code, once with HSE06 and twice with dielectric-dependent PBE0, 6 runs (106 atoms): 244 to 851 s each on 16 vCPUs (AMD EPYC, Intel Xeon).", "melt and quench of the insulator on the channel with PET-MAD, 10 runs (221 atoms): 563 to 2,704 s each on 16 vCPUs (AMD EPYC, Intel Xeon).", "r²SCAN relaxation of the stack in our DFT code, 10 runs (221 atoms): 109 to 311 s each on 16 vCPUs (AMD EPYC, Intel Xeon)."]}